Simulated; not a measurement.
{"material": "amorphous Si₆₇C₃₃ at 2.376 g/cm³", "nominal_atomic_percent": {"C": 33.0, "Si": 67.0}, "how_its_cells_were_made": "Learned potentials (NEPs) cooled 6 melts of about 100 atoms (starting temperature 3100 to 3600 K) at 28 to 120 K/ps, at the stated density. Of several coolings of each, the amorphous one of lowest energy was annealed by the learned potential PET-MAD. The amorphous ones were 6 from the NEP fitted to PBEsol. VASP, in r²SCAN+rVV10 without spin, then relaxed each glass's atoms at 0 K. Springs hindered gas molecules from forming while it was hot. The density is an input. So fast a quench leaves far more dangling bonds than a real film has, and the composition may really crystallise or unmix.", "cell": "Number 5 of 6. One cell's values scatter about the glass's.", "atoms_in_the_cell": {"C": 33, "Si": 67}, "structure": {"method": "A learned potential's quench, last relaxed in r²SCAN+rVV10 by our DFT code.", "cubic_cell_side_angstrom": 11.677, "positions_angstrom": {"C": [[10.11, 2.72, 8.25], [2.84, 11.11, 9.37], [0.65, 1.54, 9.99], [6.93, 0.26, 5.87], [1.0, 7.45, 8.87], [8.98, 5.48, 0.58], [0.38, 4.89, 7.0], [1.37, 7.54, 2.51], [4.03, 0.89, 7.18], [0.51, 4.91, 1.02], [8.13, 11.19, 8.88], [3.11, 8.64, 6.97], [0.7, 5.02, 4.26], [2.52, 2.48, 5.28], [9.87, 5.76, 9.17], [5.53, 10.07, 8.13], [6.78, 9.4, 10.89], [11.11, 2.46, 5.32], [9.87, 8.86, 9.28], [5.54, 0.69, 10.22], [3.51, 2.86, 9.54], [0.24, 7.62, 5.52], [10.63, 3.34, 2.51], [3.92, 8.55, 10.12], [1.9, 9.2, 0.2], [0.64, 0.43, 7.23], [5.82, 7.46, 6.5], [11.07, 7.63, 0.03], [2.15, 10.91, 5.15], [7.16, 7.43, 9.12], [3.4, 5.69, 7.83], [0.94, 4.55, 9.58], [9.77, 3.18, 11.14]], "Si": [[8.8, 9.66, 7.92], [11.02, 4.4, 8.46], [1.69, 5.13, 11.21], [4.3, 2.57, 6.3], [1.12, 6.77, 4.09], [7.88, 3.67, 4.56], [8.06, 8.31, 2.25], [5.68, 7.81, 10.41], [6.11, 7.02, 3.06], [8.5, 0.3, 0.84], [8.43, 9.01, 4.48], [7.39, 11.15, 4.14], [9.96, 2.48, 3.91], [4.24, 4.07, 8.13], [8.64, 5.57, 5.86], [9.31, 0.07, 10.27], [2.3, 0.8, 6.23], [2.31, 2.14, 3.3], [0.52, 6.73, 1.17], [9.26, 7.3, 0.54], [2.22, 7.72, 10.53], [3.76, 9.58, 8.54], [10.98, 10.26, 10.01], [0.64, 3.93, 2.68], [2.37, 9.04, 2.07], [4.16, 7.09, 7.03], [3.76, 3.87, 11.3], [3.99, 0.99, 9.1], [9.39, 0.3, 3.04], [5.26, 11.19, 6.6], [1.6, 5.71, 8.22], [6.8, 2.15, 9.96], [4.69, 0.39, 0.45], [1.02, 11.65, 9.07], [5.57, 10.84, 2.48], [4.17, 2.55, 1.64], [1.69, 2.9, 9.7], [3.66, 9.75, 5.43], [8.21, 2.3, 8.05], [4.44, 8.88, 3.22], [10.53, 1.98, 9.95], [6.38, 4.37, 9.22], [3.21, 10.25, 11.04], [10.92, 7.36, 9.66], [8.07, 2.52, 0.17], [0.88, 3.63, 5.55], [9.19, 4.81, 10.57], [7.31, 4.62, 0.99], [5.63, 5.45, 11.17], [8.52, 0.13, 7.01], [6.17, 4.5, 2.99], [7.13, 10.04, 0.96], [7.05, 7.22, 5.19], [10.4, 4.16, 0.98], [0.58, 10.5, 6.22], [11.22, 10.42, 2.75], [6.63, 8.57, 7.69], [6.45, 10.81, 9.58], [1.73, 11.26, 3.29], [8.06, 5.91, 8.3], [10.85, 9.17, 4.81], [8.28, 8.37, 10.32], [6.74, 2.2, 5.99], [10.79, 1.55, 6.85], [1.22, 8.42, 7.15], [11.12, 5.84, 5.68], [0.01, 9.45, 0.39]]}}, "density": {"method": "It's an input.", "g_per_cm3": 2.38}, "pressure": {"method": "The static pressure at that density, in r²SCAN+rVV10 by our DFT code.", "known_error": "It was within 1.5 GPa of VASP's in 19 films. It depends on the quench, and isn't a prediction of a deposited film's stress.", "gpa": -6.4}, "thermal_conductivity": {"method": "Calculated by the harmonic theory of Allen and Feldman, in r²SCAN+rVV10 without spin, by our plane-wave PAW DFT code. That relaxed the cell's atoms again at its volume, to 0.003 eV/Å, and found its force constants by perturbation theory, at 500 eV and the k-point (¼, ¼, ¼). They were interpolated to 4×4×4 wavevectors. The long-ranged forces of the Born charges are left out in this cell, where the filled and empty levels at that k-point, which may be a defect's, lie within 0.5 eV, and the levels there are smeared by 0.05 eV. A mode's diffusivity sums its couplings to the others by the heat flux, and we gave that sum's delta function a Gaussian's standard deviation of 1.3 meV, which is four spacings of the lower half of the modes. The modes have Bose–Einstein statistics, and the structure is frozen at every temperature. Anharmonicity, the long free paths of sound waves, any electrons' heat and a film's interfaces are left out.", "known_error": "It failed its check, and can read far too low. For 17 films of silicon nitride, silicon and carbon at room temperature, it gave a median 0.7 of the measured value, and 0.4 to 1.0 for eight in ten. It told them apart no better than one constant does. Hydrogenated silicon came out at a third of the measured value, and a bulk diamond-like carbon at under a tenth. Three carbon films read 0.8 to 1.5 at room temperature, and 0.4 to 0.9 at 100 K.", "cautions": ["Some of these results are doubtful; see the notes after them."], "at_300_k_w_per_m_k": 0.878, "along_x_y_and_z_at_300_k_w_per_m_k": [0.878, 0.958, 0.799], "by_temperature_w_per_m_k": {"100 K": 0.441, "150 K": 0.635, "200 K": 0.755, "250 K": 0.83, "300 K": 0.878, "400 K": 0.934, "500 K": 0.963, "600 K": 0.979}, "notes_on_the_results": {"cautions": ["In this cell, halving or doubling the Gaussian changes the value at 100 K by 18%."]}}, "run_times": ["r²SCAN+rVV10 relaxation, perturbation theory and Allen–Feldman sums in our DFT code (100 atoms): 567 s on 16 vCPUs (AMD EPYC)."]}